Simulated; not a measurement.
{"formula": "BaScTe3", "space_group": "C2/m", "property": "band gap", "method": {"name": "HSE06, without phonons or spin–orbit coupling, but for the values that name the coupling", "program": "dft", "known_error": "In our tests on 150 semiconductors to which it gave 1 to 4 eV, HSE06 missed the measured gap by 0.3 eV on average, and was up to about 1 eV too narrow in ionic ones."}, "notes": ["HSE06's band edges were sought on its k-mesh, at points where the ground state's bands lie at or near their edges, and where its own levels pointed to a narrower gap. So a place that symmetry doesn't fix is usually taken from those bands, and is only rough.", "The change that spin–orbit coupling makes to the gap is from HSE06 made self-consistent with it.", "Coordinates of k are in the reciprocal axes of the conventional cell."], "values": {"band_gap_eV": 1.45, "gap_type": "indirect", "valence_top_at": "near k = (0.1, 0.54, 0.01)", "conduction_bottom_at": "zone-boundary point k = (1, 0, −0.5)", "least_direct_gap_eV": 1.75, "least_direct_gap_at": "near k = (0.53, 0.06, −0.49)", "band_gap_with_spin_orbit_eV": 1.41, "least_direct_gap_with_spin_orbit_eV": 1.67}, "structure": {"cell": {"a": 14.645, "b": 6.068, "c": 8.495, "beta": 106.07}, "sites": [["Ba", "4i", 0.1111, 0, 0.3436], ["Sc", "4i", 0.3444, 0, 0.0954], ["Te", "4i", 0.1479, 0, 0.9289], ["Te", "4i", 0.3512, 0, 0.4251], ["Te", "4i", 0.448, 0, 0.832]], "relaxed_in": "r²SCAN+rVV10", "starting_structure": "a calculated one from the Alexandria database"}, "ground_state": {"method": "r²SCAN+rVV10", "program": "dft", "energy_above_hull_meV_per_atom": 137, "band_gap_eV": 1.09, "band_gap_with_spin_orbit_eV": 1.06, "magnetic_order": "none"}, "run_times": {"this_property": ["HSE06 single point with band energies, 2 runs (10 atoms): 13 s (15 k-points, bands at 3 k-points) and 29 s (48 k-points, bands at 7 k-points) on 16 vCPUs (AMD EPYC).", "HSE06+SOC single point with band energies (10 atoms, 15 k-points, bands at 3 k-points): 93 s on 32 vCPUs (Intel Xeon).", "Together these used 61 vCPU-minutes."]}}